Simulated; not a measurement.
{"what": "the Al 2p, Ti 2p, Hf 4f and O 1s XPS lines at a defect", "defect": "Al in place of N", "place": "0.7 Å from the electrode's outer plane at interface 1", "stack": "amorphous HfO₂ between TiN(001) electrodes with 5.2 more O per nm²", "series": ["XPS lines: The electrode's outermost N site at interface 1, in a stack of amorphous HfO₂ between TiN(001) electrodes with 5.2 more O per nm², by what takes it"], "model": "The clean cell has 301 atoms and an area of 116 Å², with sides of 10.8 and 10.8 Å. It repeats the electrode and the oxide with no vacuum, so it's a shorted capacitor with two interfaces, whose outer planes of metal are 20.0 Å apart. The electrode is 5 atomic planes of rock-salt TiN(001). It has r²SCAN's lattice. The oxide has 6 O atoms beyond its formula for each interface. So thin a glass lies partly in layers along the electrodes. In r²SCAN this glass's bands lie about 0.3 eV higher in its middle than near its faces, which a charged defect feels. The learned potential PET-MAD melted the oxide and cooled it over 19 ps to its bulk's density, with springs that kept the electrode whole and the layers from mixing. r²SCAN took the lowest of 3 such stacks, tried 14 local disturbances on it (none of the last round lowered it by over 0.06 eV), and relaxed its atoms and period. It is one model, and a real interface has many structures. A barrier comes from a straight line through the oxide's inner potentials, extended towards the metal, though in a glass they can bend. ", "method": "XPS binding energies by ΔSCF in VASP 6.6.1, with plane waves to 420 eV and PAW potentials, in the meta-GGA r²SCAN, the meta-GGA LAK and the GGA PBEsol, each self-consistent. A binding energy is the total energy with one core electron taken from one atom, less the ground state's, with the atoms held. The valence electrons relax about the hole. The hole is spherical and has no spin, and the other core electrons are frozen, so there are no multiplets, spin–orbit splittings, satellites or widths. The structures were relaxed beforehand in our DFT code's r²SCAN. The runs have the one k-point (¼, ¼, 0), 0.2 eV of Gaussian smearing and no spin. The electron goes to the Fermi level, so the cell stays neutral. The hole's periodic images are removed by this study's own model of a Gaussian charge between grounded plates, with the oxide's calculated optical permittivity. The metal's electrons screen the hole, partly on its own atom, whose gain is counted in the bands within about 1 eV of the Fermi level. Holes are made only in the metal and within about 5.5 Å of it, since in so small a cell a further one and its images can pull the oxide's conduction band down to the Fermi level. The defect has the lowest form that a search found near its site, from starts that were built by rule or proposed by learned potentials. It's named as it was built, and its bonds show what it became. Only a few of the added and near atoms have a hole. Most near ones were picked for a bond to an added atom or for the largest change of their potential in our DFT code, so they aren't typical. The Fermi level sets its charge. Its own images are removed by that model too, with the static permittivity and a charge that is fitted to the far atoms' levels. The PAW files are Al_GW, Hf_sv_GW, N, O and Ti_sv. Where mixing didn't settle, a run went on by direct minimisation, and any error from FEXCP is that first try's.", "known_errors": "Against measurements, this study's HSE06 values (r²SCAN's at metals) were off on average by 0.32 eV (28.4%) in 55 shifts of atoms at interfaces or defects (with the right sign in 50 of the 51 of 0.3 eV or more), 0.33 eV (12.1%) in 16 shifts between layers (with the right sign in 16 of the 16 of 0.3 eV or more) and 0.42 eV (42% of a typical shift of 1 eV) in 38 lines counted from another element's or from a metal's Fermi level. Our marks are 25% with nine right signs in ten for each of the first two groups, and 0.5 eV for the third. By those, the first misses. Without GeO₂'s values, whose miss led us to change Ge's PAW file, the first group was 0.29 eV (26.6%) off, and the first misses. 49 more measured values have no calculated one. A measured peak's assignment to a bonding is itself often inferred, and some were measured on another shell, as Ga's and Ge's 3d. Of the shifts in the first two groups, O's 12 were 0.50 eV (32.1%) off. As a test of the frozen core, HSE06's shifts between gas molecules were set against all-electron ΔSCF in PySCF: Al 2p was, on average over 2 shifts, 0.15 eV (12%) off; Ti 2p was, in one shift, 0.29 eV (7%) too large; Hf 4f was, on average over 3 shifts, 0.29 eV (21%) too large; O 1s was, on average over 15 shifts, 0.02 eV (1%) off. The oxide's binding energies include this model's interface dipole, and are probably too high: against 18 measurements, such stacks' barriers for electrons in our DFT code's HSE06 were 0.8 eV off on average (25%) with oxidised interfaces and 1.3 eV (42%) with stoichiometric ones, mostly too low. In r²SCAN, in two stacks on Ru, a 4 × 4 mesh of k-points lowered the metal's line by 0.12 to 0.13 eV, which can be most of a metal atom's shift, and six of the oxide's by up to 0.06 eV (6% of a shift of 1 eV). In four stacks, twice the area moved eight of the oxide's lines by −0.07 to +0.12 eV. It raised most those whose hole draws part of an electron into the oxide, as happens where the barrier is low. ", "notes": ["With the defect, Ti126 lies 2.7 Å from its own site in the clean stack; Al302 lies 1.5 Å from the site of N114, on which it was put; 13 bonds beyond the defect's own atoms have formed or broken, so the changes include a rearrangement of the stack.", "In r²SCAN this glass's bands lie about 0.3 eV higher in its middle than near its faces, which a charged defect feels. ", "A hole within 3.5 Å of the metal can take much of an electron from it. Its value is then that of this well-screened state, which lies up to about 1 eV under the poorly screened one, may hold only part of the line's intensity, and doesn't count in a mean line. That is so in r²SCAN, LAK and PBEsol for Ti126 with the defect."], "conventions": "A shift is positive where the binding energy is higher, and counts from a layer's mean line in the clean stack: Ti 2p from that of the electrode and Hf 4f and O 1s from that of the amorphous HfO₂. A mean line is that of the layer's regular inner atoms, with their mean initial state and the mean screening of up to three of them. In the oxide they are those 3 to 5.5 Å from the metal, which screens them more than it would a thick film, and so unevenly that this zero is uncertain by a few tenths of an eV. A shift's initial-state part is that of the core's Kohn–Sham level in the ground state, and its final-state part is the rest, which comes from how the hole is screened. Each binding energy is calculated as a difference from the same line in a gas, and put on an absolute scale by the measured Al 2p at 79.33 eV in Al(C₅H₇O₂)₃ (as given in Schaaf, Lawrence Berkeley Laboratory preprint LBL-4176, 1975, on an old scale that is probably about 0.2 eV low), Ti 2p₃/₂ at 465.4 eV in TiCl₄ (as given in Kahk, Faraday Discuss., 236, 364, 2022) and O 1s at 539.9 eV in H₂O (as given in Huang, J. Chem. Theory Comput., 20, 7990, 2024). A shift uses no measured value. Bader charges are our DFT code's, in r²SCAN, without the hole. Atoms keep their numbers in the clean stack. A depth counts from the plane that divides two layers, which an interface's own atoms can lie on either side of. Added atoms follow the last. A change is an atom's binding energy with the defect, less its own in the clean stack. Places in Å count from the defect's centre, with z across the layers.", "mean_lines_of_the_clean_stack": [{"line": "Ti 2p", "layer": "electrode", "inner_atoms": 13, "of_which_a_hole_counts_in_the_mean": 1, "shift_eV": "the zero", "Ti 2p₃/₂ binding energy from the Fermi level, eV": {"r²SCAN": 455.06, "LAK": 454.93, "PBEsol": 455.51}, "standard_deviation_of_their_initial_state_shifts_in_PBEsol_eV": 0.03}, {"line": "Hf 4f", "layer": "amorphous HfO₂", "inner_atoms": 15, "of_which_a_hole_counts_in_the_mean": 3, "shift_eV": "the zero", "Hf 4f binding energy from the Fermi level, less that of gaseous HfF₄ from the vacuum, eV": {"r²SCAN": -8.79, "LAK": -8.65, "PBEsol": -8.79}, "standard_deviation_of_their_initial_state_shifts_in_PBEsol_eV": 0.24, "part of the line that is screening by the other layers, in the continuum model, eV": -0.33}, {"line": "O 1s", "layer": "amorphous HfO₂", "inner_atoms": 31, "of_which_a_hole_counts_in_the_mean": 3, "shift_eV": "the zero", "O 1s binding energy from the Fermi level, eV": {"r²SCAN": 530.04, "LAK": 530.01, "PBEsol": 530.18}, "standard_deviation_of_their_initial_state_shifts_in_PBEsol_eV": 0.27, "part of the line that is screening by the other layers, in the continuum model, eV": -0.31}], "the_same_atoms_in_the_clean_stack": [{"atom": "Ti126", "place": "in the electrode's outer plane at interface 1", "bonds_angstrom": {"O265": 1.808, "N106": 2.102, "N122": 2.129, "N115": 2.132, "N114": 2.19, "N92": 2.398}, "bader_charge": 2.06, "Ti 2p shift, eV": {"r²SCAN": 1.01, "LAK": 1.06, "PBEsol": 0.86}, "parts_of_PBEsol's_shift_eV": {"initial_state": 0.57, "final_state": 0.29}, "Ti 2p₃/₂ binding energy from the Fermi level, eV": {"r²SCAN": 456.07, "LAK": 455.99, "PBEsol": 456.36}}, {"atom": "Hf262", "place": "2.7 Å into the amorphous HfO₂ from the electrode's outer plane at interface 1", "bonds_angstrom": {"O282": 2.065, "O293": 2.089, "O295": 2.106, "O188": 2.116, "O233": 2.21, "O265": 2.266, "O252": 2.457, "N114": 2.821}, "bader_charge": 2.72, "Hf 4f shift, eV": {"r²SCAN": 0.28, "LAK": 0.31, "PBEsol": 0.25}, "parts_of_PBEsol's_shift_eV": {"initial_state": 0.43, "final_state": -0.18}, "Hf 4f binding energy from the Fermi level, less that of gaseous HfF₄ from the vacuum, eV": {"r²SCAN": -8.5, "LAK": -8.33, "PBEsol": -8.54}, "its_gain_of_electrons_with_the_hole_in_r²SCAN": 0.15}, {"atom": "O188", "place": "2.0 Å into the amorphous HfO₂ from the electrode's outer plane at interface 1", "bonds_angstrom": {"Ti125": 1.807, "Hf262": 2.116, "Hf199": 2.416}, "bond_angles_degrees": [90, 113, 130], "bader_charge": -1.2, "O 1s shift, eV": {"r²SCAN": -0.34, "LAK": -0.33, "PBEsol": -0.35}, "parts_of_PBEsol's_shift_eV": {"initial_state": 0.38, "final_state": -0.73}, "O 1s binding energy from the Fermi level, eV": {"r²SCAN": 529.7, "LAK": 529.68, "PBEsol": 529.83}, "its_gain_of_electrons_with_the_hole_in_r²SCAN": 0.0}], "with_the_defect": [{"place": "0.7 Å outside the electrode's outer plane at interface 1", "new_bonds_angstrom": {"Ti96–Al302": 3.22, "N115–Al302": 2.25, "Ti126–O223": 1.92, "Ti126–O236": 2.08, "Ti126–O275": 1.99, "Ti126–O294": 2.16, "O188–Al302": 1.9, "O244–Hf262": 2.14, "O265–Al302": 1.74, "O295–Al302": 1.84}, "broken_bonds_angstrom": {"N92–Ti126": 4.77, "N115–Ti126": 3.64, "N122–Ti126": 3.84, "O188–Hf199": 2.89, "Hf191–O268": 2.92, "O244–Hf267": 3.28, "Hf262–O265": 3.3, "Hf278–O290": 3.05}, "atoms_with_a_hole": [{"atom": "Al302", "which": "added", "place": "0.7 Å outside the electrode's outer plane at interface 1", "bonds_angstrom": {"O265": 1.736, "O295": 1.842, "O188": 1.899, "N115": 2.247, "Ti96": 3.224}, "bader_charge": 1.99, "Al 2p binding energy from the Fermi level, eV": {"r²SCAN": 73.9, "LAK": 73.95, "PBEsol": 73.93}}, {"atom": "Ti126", "which": "3.2 Å from the defect's centre", "place": "2.0 Å into the amorphous HfO₂ from the electrode's outer plane at interface 1", "bonds_angstrom": {"O265": 1.867, "O223": 1.923, "O275": 1.987, "N106": 2.037, "O236": 2.081, "O294": 2.161}, "bader_charge": 2.2, "Ti 2p shift, eV": {"r²SCAN": 1.15, "LAK": 1.18, "PBEsol": 0.99}, "parts_of_PBEsol's_shift_eV": {"initial_state": 0.88, "final_state": 0.11}, "Ti 2p₃/₂ binding energy from the Fermi level, eV": {"r²SCAN": 456.21, "LAK": 456.11, "PBEsol": 456.5}, "its_gain_of_electrons_with_the_hole_in_r²SCAN": 1.17, "change_eV": {"r²SCAN": 0.14, "LAK": 0.12, "PBEsol": 0.13}, "parts_of_PBEsol's_change_eV": {"initial_state": 0.31, "final_state": -0.18}}, {"atom": "Hf262", "which": "3.1 Å from the defect's centre", "place": "3.1 Å into the amorphous HfO₂ from the electrode's outer plane at interface 1", "bonds_angstrom": {"O282": 2.015, "O188": 2.09, "O252": 2.122, "O233": 2.123, "O244": 2.144, "O293": 2.258, "O295": 2.324}, "bader_charge": 2.72, "Hf 4f shift, eV": {"r²SCAN": 0.21, "LAK": 0.22, "PBEsol": 0.15}, "parts_of_PBEsol's_shift_eV": {"initial_state": 0.32, "final_state": -0.17}, "Hf 4f binding energy from the Fermi level, less that of gaseous HfF₄ from the vacuum, eV": {"r²SCAN": -8.58, "LAK": -8.43, "PBEsol": -8.64}, "its_gain_of_electrons_with_the_hole_in_r²SCAN": 0.29, "change_eV": {"r²SCAN": -0.08, "LAK": -0.09, "PBEsol": -0.09}, "parts_of_PBEsol's_change_eV": {"initial_state": -0.11, "final_state": 0.02}}, {"atom": "O188", "which": "bonded to the added Al", "place": "1.5 Å into the amorphous HfO₂ from the electrode's outer plane at interface 1", "bonds_angstrom": {"Al302": 1.899, "Ti125": 1.918, "Hf262": 2.09}, "bond_angles_degrees": [97, 101, 150], "bader_charge": -1.44, "O 1s shift, eV": {"r²SCAN": 0.18, "LAK": 0.17, "PBEsol": 0.14}, "parts_of_PBEsol's_shift_eV": {"initial_state": 0.62, "final_state": -0.48}, "O 1s binding energy from the Fermi level, eV": {"r²SCAN": 530.22, "LAK": 530.18, "PBEsol": 530.32}, "its_gain_of_electrons_with_the_hole_in_r²SCAN": -0.02, "change_eV": {"r²SCAN": 0.52, "LAK": 0.5, "PBEsol": 0.48}, "parts_of_PBEsol's_change_eV": {"initial_state": 0.24, "final_state": 0.24}}], "near_atoms_angstrom": {"Al302": [0.0, 0.0, 0.0], "O265": [-1.04, -0.71, 1.19], "O295": [0.77, 1.42, 0.89], "O188": [1.32, -1.12, 0.78], "N115": [-1.17, 1.68, -0.93], "Ti119": [0.9, 2.27, -0.93], "N122": [-0.37, -2.54, -0.92], "Ti125": [1.72, -2.14, -0.8], "Hf262": [1.94, 0.07, 2.38], "N92": [-0.79, -0.36, -3.0], "N106": [-2.95, -0.78, -0.77], "Ti96": [1.24, 0.04, -2.98], "Ti126": [-2.91, -0.65, 1.26], "Hf199": [-0.64, -2.4, 2.5], "Ti109": [-3.18, 1.3, -0.84], "Ti97": [-1.2, 1.67, -2.95], "Ti118": [3.49, 0.52, -0.73]}, "PBEsol's initial-state changes of the near atoms' lines, with no hole, eV": {"O265 1s": -0.19, "O295 1s": 0.49, "O188 1s": 0.24, "N115 1s": -0.05, "Ti119 2p": -0.39, "N122 1s": -0.2, "Ti125 2p": -0.3, "Hf262 4f": -0.11, "N92 1s": -0.23, "N106 1s": 0.11, "Ti96 2p": -0.27, "Ti126 2p": 0.31, "Hf199 4f": -0.02, "Ti109 2p": -0.23, "Ti97 2p": -0.05, "Ti118 2p": -0.14}}], "agreement_of_the_functionals_on_the_changes": {"margin": 0.1, "all methods": {"on_each_atom's_sign": {"agree": 2, "disagree": 0, "too_close_to_tell": 1}, "on_each_pair's_order": {"agree": 3, "disagree": 0}}, "LAK against r²SCAN": {"on_each_atom's_sign": {"agree": 2, "disagree": 0, "too_close_to_tell": 1}, "on_each_pair's_order": {"agree": 3, "disagree": 0}, "mean_difference": -0.0167, "mean_absolute_difference_as_percent_of_the_mean_size": 6.8, "mean_absolute_difference_in_changes_between_atoms_as_percent_of_their_mean_size": 1.7}, "PBEsol against r²SCAN": {"on_each_atom's_sign": {"agree": 2, "disagree": 0, "too_close_to_tell": 1}, "on_each_pair's_order": {"agree": 3, "disagree": 0}, "mean_difference": -0.02, "mean_absolute_difference_as_percent_of_the_mean_size": 8.1, "mean_absolute_difference_in_changes_between_atoms_as_percent_of_their_mean_size": 5.0}}, "median minutes for one hole on 32 CPUs, with each functional starting from the last one's orbitals": {"PBEsol": 16.3, "r²SCAN": 11.9, "LAK": 12.7}, "run_times": ["single points of the ground state in VASP, in PBEsol, then r²SCAN, then LAK, 2 runs (301 atoms): 3,645 to 3,814 s each on 32 vCPUs (AMD EPYC).", "single points with a core hole in VASP, in PBEsol, then r²SCAN, then LAK, 14 runs (301 atoms): 1,688 to 3,103 s each on 32 vCPUs (AMD EPYC, Intel Xeon)."]}